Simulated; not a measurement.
{"subject": "2H-WS₂ with Cl on 1% of the S sites (3.7×10²⁰ cm⁻³)", "series": ["Dopants on 1% of the S sites of 2H-WS₂ (3.7×10²⁰ cm⁻³)", "Cl on S in 2H-WS₂"], "host": {"name": "2H-WS₂", "space_group": "P6_3/mmc", "conventional_vectors_ang": {"a": [3.17, 0.0, 0.0], "b": [-1.585, 2.746, 0.0], "c": [0.0, 0.0, 12.494]}, "about": "Its lattice was relaxed beforehand in our DFT code, with r²SCAN+rVV10. It's the bulk layered crystal, and not a monolayer. Where the cell has several layers, only one holds a dopant.", "conduction_edge_at": "0.53 of the way from Γ to K", "valence_edge_at": "Γ"}, "cell": {"about": "One neutral dopant in a periodic cell with the undoped lattice, so the dopants form an ordered array, all of them substitutional, with no pairs, clusters or compensating defects. It doesn't show whether so much can be dissolved, or how much of it would be active in a real sample. In particular, one neutral dopant can't form a negative DX centre by taking another's electron.", "formula": "W50S99Cl", "nearest_dopants_apart_ang": 12.5, "vectors_ang": [[0.0, 0.0, 12.494], [7.926, 13.729, 0.0], [-7.926, 13.729, 0.0]]}, "structure": {"method": "r²SCAN+rVV10 in VASP 6.6.1 (our patched build), on a k-mesh of 3×3×3, through Γ, with our own optimiser. PBEsol first relaxed 6 starts with no symmetry in a cell of 72 atoms: the dopant on its site, with its neighbours moved out or in, with a bond broken in either of two ways, and shaken. r²SCAN+rVV10 then relaxed the lowest few there, each with the symmetry that it nearly had, and the best once more with no symmetry and a bond stretched. The lowest, and up to three others that might be lower at this concentration, were then relaxed in this cell. A form with less symmetry is taken only if it's lower by about 0.03 eV. In r²SCAN+rVV10, a dopant whose valence differs from the replaced atom's began with a moment, and unless one is given lost it, or was lower without it. A hybrid's own relaxation, which wasn't run, might trap a carrier that this leaves free.", "site": "S site, beside 3 W", "point_group": "m", "keeps_the_site's_symmetry": false, "dopant's_move_ang": 0.27, "bonds_ang": ["W 2.487", "W 2.487", "W 2.796"], "moment_bohr_magnetons": 1.0, "the_replaced_atom's_bonds_ang": ["W 2.409", "W 2.409", "W 2.409"], "atoms_near_the_dopant_ang": ["Cl 0.000 0.000 0.000", "W 0.135 1.762 1.751", "W -1.459 -0.998 1.751", "W 1.793 -1.035 1.880", "S -1.457 2.686 0.203", "S -3.054 -0.081 0.203", "S 1.741 2.666 0.207", "S -1.439 -2.841 0.207", "S 0.142 -0.082 3.297", "S 1.738 -2.805 0.242", "S 3.298 -0.102 0.242", "S 0.144 1.750 -2.907", "S -1.443 -1.000 -2.907", "S 1.729 -0.998 -2.903", "W -3.021 1.744 1.774", "W 3.306 1.736 1.790", "W 0.150 -3.731 1.790"], "other_forms": [{"energy_over_it_eV": 0.05, "site": "S site, beside 3 W", "point_group": "3m", "keeps_the_site's_symmetry": true, "dopant's_move_ang": 0.11, "bonds_ang": ["W 2.506", "W 2.506", "W 2.506"]}], "notes": ["Another site or form lies close, and the other methods might prefer it."]}, "lattice_strain": {"method": "r²SCAN+rVV10 in VASP 6.6.1 (our patched build): the doped cell's stress, less the undoped cell's and corrected for the plane waves' cutoff and the forces left on its atoms, over the host's stiffness. This is the strain that would free the cell, to first order, averaged over the dopant's orientations. It includes the free carriers' own effect. The bands below are at the undoped lattice, and the gap's further change is the undoped host's under this strain, in r²SCAN+rVV10.", "known_error": "Against measured lattices, for 17 dopants in Si, Ge, diamond, GaAs, GaSb and two oxides, the median error in the strain over the dopants' density was 0.25 Å³, or 9%, with every sign right, which passed our check. In those oxides, Nb's in SrTiO₃ was 1% too large, and Sn's in In₂O₃ 37% too small. It has no layered host.", "mean_linear_strain_percent": 0.033, "by_axis_percent": {"across c": 0.014, "along c": 0.071}, "linear_strain_over_the_dopants'_density_ang3": 0.9, "gap's_further_change_eV": 0.004}, "bands": {"method": "Each method is a self-consistent run in VASP 6.6.1 (our patched build) on the structure above, with a Gaussian smearing of 0.08 eV and no spin–orbit coupling. Our own script unfolds its orbitals by projecting them on the host's Bloch states. A doped cell's band edge is where most of the weight of the host's edge state has gone, so the dopant's own states may lie in the gap beyond it. Where the dopant splits degenerate states, an edge or valley is the mean of those that fold onto one k-point of the cell. Changes are from the same cell with no dopant, and an edge's own shift is against the mean potential at the cores of the host's atoms beyond the dopant's neighbours. A share on an atom is that of the weight within all the atoms' spheres. Carriers count as free where over half of their orbital (or 35%, if that gives a whole number of them) lies on the host's few states nearest the edge, or nearly all on its nearest dozen, and the edge itself holds some. Two filled orbitals that share one such state evenly count as one. The plane waves reach 330 eV, with the PAW files Cl_GW, S_GW and W_sv. The array folds host states near the conduction edge onto each other, and the dopant's self-consistent potential mixes them. The scattering potential is the root-mean-square matrix element between those that first become nearly level, about 0.02 eV from the edge and 0.79 Å⁻¹ apart, times the cell's volume. Where a second band is nearly level at the same wavevector, the mean includes the element with it too, which may be zero by symmetry. In the Born approximation the rate of scattering between them goes as its square. It isn't a mobility, and says nothing of scattering between other states. It's left out where the dopant mixes them strongly with further levels. Levels are from the doped cell's valence edge, and their ranges are over the k-points that were run. The dopant's own are the states with over a quarter of their weight on it, within the energies that were looked at.", "known_error": "Which of a dopant's carriers are bound, and its own levels, weren't checked against measurements, and one dopant in a cell can't be a mixture of charge states. Mo on 6.25% of In₂O₃'s In sites has no free electrons here in HSE06, though measured Mo-doped films have 2 to 5×10²⁰ cm⁻³. In our tests on F in ZnO and Al in Si, a cutoff of 620 eV with finer grids moved the meta-GGAs' change of gap, Fermi level and mass by at most 1%. For Al in 54 atoms of Si, a finer k-mesh moved HSE06's by 3%, 1% and under 1%. The array's shape matters. For 147 dopants in two shapes of cell, scaled to one concentration, r²SCAN's change of gap differed by a median of 0.012 eV (28% of it), and for one in ten by over 0.04 eV, or more than its own size. ", "r²SCAN, a meta-GGA": {"k_mesh": "3×3×3, through Γ", "spin": "It was started with a moment, and the array's moments are all parallel. An edge's level is the two spins' mean.", "outcome": "It gives no free carriers.", "moment_bohr_magnetons": {"cell": 1.0, "in_the_dopant's_sphere": 0.08, "in_its_neighbours'": 0.66}, "undoped_gap_eV": 1.149, "gap_change_eV": -0.023, "conduction_edge": {"shift_eV": -0.031, "weight_kept_percent": 80, "on_the_dopant_percent": 1.7, "split_in_the_majority_spin_between": [{"shift_eV": -0.027, "weight_percent": 80}, {"shift_eV": 0.03, "weight_percent": 9}], "minority_spin_over_majority_eV": -0.008}, "valence_edge": {"shift_eV": -0.008, "weight_kept_percent": 99, "on_the_dopant_percent": 0.1, "minority_spin_over_majority_eV": 0.009}, "gap_between_the_cell's_filled_and_empty_bands_at_the_k_points_run_eV": 0.344, "next_valleys": [{"band": "conduction", "at": "0.25 of the way from K to H", "from_the_edge_when_undoped_eV": 0.169, "change_eV": 0.027}], "conduction_band_at_the_level_that_one_electron_for_each_dopant_would_reach": {"slope_over_the_undoped_band's": 0.94, "with_only_the_seven_nearest_put_down_to_the_array": 0.92, "with_the_array's_own_slowing": 0.92, "weight_kept_percent": 81, "on_the_dopant_percent": 1.8, "mostly_in_its_shell": "p", "on_the_replaced_atom_when_undoped_percent": 0.3}, "scattering_potential_for_electrons_eV_ang3": 47.0, "impurity_bands_in_the_gap": [{"spin": "majority", "mean_eV": 0.76, "range_eV": [0.72, 0.78], "filled_percent": 100, "on_the_dopant_percent": 11, "on_its_neighbours_percent": 58, "can_hold_electrons": 1}], "energies_looked_at_eV": [-1.2, 2.2], "notes": ["The cell's own gap is narrower than that between these edges, since other states lie between them."]}, "TASK, a meta-GGA made for band gaps": {"k_mesh": "3×3×3, through Γ", "spin": "It was started with a moment, and the array's moments are all parallel. An edge's level is the two spins' mean.", "outcome": "It gives no free carriers.", "moment_bohr_magnetons": {"cell": 1.0, "in_the_dopant's_sphere": 0.07, "in_its_neighbours'": 0.79}, "undoped_gap_eV": 1.374, "gap_change_eV": -0.029, "conduction_edge": {"shift_eV": -0.037, "weight_kept_percent": 75, "on_the_dopant_percent": 1.9, "split_in_the_majority_spin_between": [{"shift_eV": -0.04, "weight_percent": 75}, {"shift_eV": 0.026, "weight_percent": 10}], "minority_spin_over_majority_eV": 0.006}, "valence_edge": {"shift_eV": -0.008, "weight_kept_percent": 99, "on_the_dopant_percent": 0.1, "minority_spin_over_majority_eV": 0.012}, "gap_between_the_cell's_filled_and_empty_bands_at_the_k_points_run_eV": 0.512, "next_valleys": [{"band": "conduction", "at": "0.25 of the way from K to H", "from_the_edge_when_undoped_eV": 0.022, "change_eV": 0.037}], "scattering_potential_for_electrons_eV_ang3": 51.0, "impurity_bands_in_the_gap": [{"spin": "majority", "mean_eV": 0.81, "range_eV": [0.79, 0.83], "filled_percent": 100, "on_the_dopant_percent": 11, "on_its_neighbours_percent": 60, "can_hold_electrons": 1}], "energies_looked_at_eV": [-1.2, 2.3], "notes": ["The cell's own gap is narrower than that between these edges, since other states lie between them."]}, "LAK, a meta-GGA made for gaps and bonding": {"k_mesh": "3×3×3, through Γ", "spin": "It was started with a moment, and the array's moments are all parallel. An edge's level is the two spins' mean.", "outcome": "It gives no free carriers.", "moment_bohr_magnetons": {"cell": 1.0, "in_the_dopant's_sphere": 0.08, "in_its_neighbours'": 0.79}, "undoped_gap_eV": 1.193, "gap_change_eV": -0.019, "conduction_edge": {"shift_eV": -0.027, "weight_kept_percent": 83, "on_the_dopant_percent": 1.3, "split_in_the_majority_spin_between": [{"shift_eV": -0.027, "weight_percent": 83}, {"shift_eV": 0.032, "weight_percent": 8}], "minority_spin_over_majority_eV": 0.001}, "valence_edge": {"shift_eV": -0.008, "weight_kept_percent": 99, "on_the_dopant_percent": 0.1, "minority_spin_over_majority_eV": 0.013}, "gap_between_the_cell's_filled_and_empty_bands_at_the_k_points_run_eV": 0.535, "next_valleys": [{"band": "conduction", "at": "0.25 of the way from K to H", "from_the_edge_when_undoped_eV": 0.163, "change_eV": 0.025}], "conduction_band_at_the_level_that_one_electron_for_each_dopant_would_reach": {"slope_over_the_undoped_band's": 0.96, "with_only_the_seven_nearest_put_down_to_the_array": 0.94, "with_the_array's_own_slowing": 0.93, "weight_kept_percent": 85, "on_the_dopant_percent": 1.4, "mostly_in_its_shell": "p", "on_the_replaced_atom_when_undoped_percent": 0.3}, "scattering_potential_for_electrons_eV_ang3": 41.0, "impurity_bands_in_the_gap": [{"spin": "majority", "mean_eV": 0.62, "range_eV": [0.59, 0.64], "filled_percent": 100, "on_the_dopant_percent": 11, "on_its_neighbours_percent": 60, "can_hold_electrons": 1}], "energies_looked_at_eV": [-1.2, 2.2], "notes": ["The cell's own gap is narrower than that between these edges, since other states lie between them."]}, "no_result": {"HSE06": "It wasn't run in this cell."}, "agreement": "The methods agree on the number of free carriers. At the undoped lattice the gap narrows in r²SCAN, TASK and LAK."}, "run_times": ["PBEsol relaxation of a doped cell in VASP, 6 runs (72 atoms): 405 to 1,225 s each on 8 vCPUs (AMD EPYC, Intel Xeon).", "r²SCAN+rVV10 relaxation of a doped cell in VASP, 6 runs (72 to 150 atoms): 1,502 to 13,202 s each on 32 vCPUs (AMD EPYC).", "r²SCAN bands of the doped cell in VASP (150 atoms): 9,381 s on 32 vCPUs (AMD EPYC).", "r²SCAN bands of the undoped cell in VASP (150 atoms): 1,731 s on 32 vCPUs (Intel Xeon).", "TASK bands of the doped cell in VASP (150 atoms): 5,946 s on 32 vCPUs (Intel Xeon).", "TASK bands of the undoped cell in VASP (150 atoms): 4,537 s on 32 vCPUs (AMD EPYC).", "LAK bands of the doped cell in VASP (150 atoms): 6,046 s on 32 vCPUs (AMD EPYC).", "LAK bands of the undoped cell in VASP (150 atoms): 2,653 s on 32 vCPUs (AMD EPYC).", "r²SCAN+rVV10 stress of the doped cell in VASP (150 atoms): 17,712 s on 32 vCPUs (Intel Xeon).", "r²SCAN+rVV10 stress of the undoped cell in VASP (150 atoms): 2,596 s on 32 vCPUs (AMD EPYC)."]}